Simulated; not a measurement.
{"formula": "V4SnGeN2", "space_group": "P-6m2", "property": "orbital make-up of the electronic states", "method": {"name": "r²SCAN, with Löwdin's projections of the states", "program": "our DFT code", "known_error": "In our tests on 61 crystals, our DFT code and VASP agreed within 0.05 eV on a centre and 1 point on a share nine times in ten, but another choice of orbitals often changes a share by 10 to 60% of itself, and typically moves a centre by 0.1 eV, or by 0.3 for an early metal's d and 0.7 for a metal's p."}, "notes": ["Our DFT code projects the states on free atoms' orbitals, made orthogonal by Löwdin's method, and our own script averages over energy, so counts and shares are approximate.", "A shell's centre is the mean energy of the middle 80% of its filled states, over all its element's atoms, and its marks are the means around their 10% and 90% points. Its count includes its share of the bonds, so a formally empty shell has one too.", "What a shell has below the lowest energy that is counted, as in the 2s bands of N, O and F, is left out, so its count can be short.", "Energies are from the Fermi level, and states are counted down to −12 eV, or −17 for Sn 5s and Ge 4s. A shell may have gaps between its marks, so its centre is a mean and needn't be a level. Weight in a distant band can pull a mark far out, and the centre too.", "Densities of states are of both spins, and are converged to about 5%, except beside narrow peaks and in dips. Those at the Fermi level are averaged over about 0.1 eV, so beside a steep edge they take in its tail.", "The rest of the states lies in shells that aren't named, such as most elements' outer s, or in no orbital, as between the atoms. Most metals' empty p shells aren't projected on, so their neighbours' counts and shares take in part of that weight.", "These states are calculated without spin–orbit coupling, which would split Sn 5p.", "The remaining notes are on the crystal's structure and ground state.", "r²SCAN can give a metal moments that are too large, or that the real one lacks, and can choose the wrong order."], "structure": {"cell": {"a": 3.071, "c": 12.547}, "sites": [["V", "2g", 0, 0, 0.3404], ["V", "2h", "1/3", "2/3", 0.1803], ["Sn", "1a", 0, 0, 0], ["Ge", "1d", "1/3", "2/3", 0.5], ["N", "2i", "2/3", "1/3", 0.2595]], "relaxed_in": "r²SCAN", "starting_structure": "a calculated one from the Open Quantum Materials Database"}, "values": {"filled_shells": {"V 3d": {"electrons_per_atom": 3.8, "centre_eV": -2.49, "lower_mark_eV": -6.3, "upper_mark_eV": -0.4}, "Sn 5s": {"electrons_per_atom": 1.4, "centre_eV": -8.08, "lower_mark_eV": -11.5, "upper_mark_eV": -3.4}, "Sn 5p": {"electrons_per_atom": 2.8, "centre_eV": -4.12, "lower_mark_eV": -9.0, "upper_mark_eV": -1.5}, "Ge 4s": {"electrons_per_atom": 1.5, "centre_eV": -9.04, "lower_mark_eV": -11.5, "upper_mark_eV": -5.1}, "Ge 4p": {"electrons_per_atom": 2.9, "centre_eV": -3.59, "lower_mark_eV": -7.9, "upper_mark_eV": -1.3}, "N 2p": {"electrons_per_atom": 4.2, "centre_eV": -6.1, "lower_mark_eV": -7.2, "upper_mark_eV": -4.5}}, "states_at_the_fermi_level_per_eV_per_atom": 0.66, "mean_states_per_eV_per_atom_in_ranges_from_the_fermi_level": {"−1.5 to 0 eV": 0.59, "−0.3 to 0 eV": 0.51, "0 to 0.3 eV": 0.53, "0 to 1.5 eV": 0.68}, "shares_at_the_fermi_level_percent": {"V 3d": 85, "N 2p": 5, "Ge 4p": 3, "Sn 5p": 3, "the rest": 2}, "states_at_the_fermi_level_per_eV_per_atom_of_its_element": {"V 3d": 1.13, "Sn 5s": 0.014, "Sn 5p": 0.18, "Ge 4s": 0.012, "Ge 4p": 0.18, "N 2p": 0.14}}, "ground_state": {"method": "r²SCAN", "program": "our DFT code", "energy_above_hull_meV_per_atom": 105, "magnetic_order": "ferrimagnetic"}, "notes_on_the_results": {"notes": ["Within 1.5 eV of the Fermi level the density of states, per eV and atom and averaged over about 0.1 eV, is highest (1.14) at +0.60 eV. It stays above half of that from +0.38 to +0.93 eV. Within 1.5 eV of the Fermi level it is lowest (0.32) at the lower end of that range."]}, "run_times": {"this_property": ["Our DFT code, r²SCAN single point with density of states (8 atoms, 507 k-points, 3,750-point k-mesh for the density of states, spin-polarised): 26 s on 16 vCPUs (AMD EPYC)."]}}